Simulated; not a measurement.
{"formula": "La2NiPd3As4", "space_group": "P-4m2", "property": "relaxed structure and formation energy", "method": {"name": "r²SCAN", "program": "dft", "known_error": "On compounds other than oxides and halides in our tests, it missed measured formation enthalpies by 0.06 eV per atom and volumes by 1.6% on average. Its competing phases and elements may have used any of our builds. Put on one zero, their energies agreed within 0.13 meV per atom in nine of ten, but about one magnetic run in fifty ended in another state."}, "notes": ["A learned potential took the relaxation's first steps, and DFT finished it. No distortion of lower symmetry was looked for, except any that an order of spins or orbitals brings, so the crystal may be unstable against one.", "The hull is built from a list of measured and predicted phases of these elements, in the same method. Most of those were relaxed by a learned potential and then loosely by DFT, which in a few left the potential's cell as it was.", "In our tests the cohesive energies of 22 transition metals missed by 0.4 eV per atom on average, and a compound carries its elements' errors in proportion.", "The states at the Fermi level are averaged over about 0.1 eV.", "A label such as Pd1 counts that element's sites, in the structure's order.", "Our list of phases has no other structure of this formula, so none was compared."], "values": {"formation_energy_eV_per_atom": -0.954, "energy_above_hull_meV_per_atom": 56, "cohesive_energy_eV_per_atom": 4.58, "band_gap_eV": 0.0, "states_at_fermi_level_per_eV_per_atom": 0.33, "unenhanced_sommerfeld_coefficient_mJ_per_K2_per_mol_of_atoms": 0.79, "density_g_per_cm3": 8.28, "volume_Å3_per_atom": 19.16, "magnetic_order": "none", "dimensions_of_bonding": 3, "is_polar": false, "nearest_neighbours_Å": {"Pd–As": 2.5, "Ni–As": 2.52, "La–Ni": 3.27}, "neighbours": {"La": "2 Ni at 3.27 Å, 6 Pd (2 at 3.27 and 4 at 3.38 Å) and 8 As (4 at 3.33 and 4 at 3.35 Å) [1 more As at 3.62 Å]", "Ni": "4 As at 2.52 Å, 4 Pd at 3.12 Å and 4 La at 3.27 Å [NiAs₄ tetrahedron, angles 103 to 123°]", "Pd1": "4 As at 2.52 Å, 4 Ni at 3.12 Å and 4 La at 3.27 Å [PdAs₄ tetrahedron, angles 103 to 123°]", "Pd2": "5 As (1 at 2.50 and 4 at 2.51 Å) and 4 La at 3.38 Å [distorted PdAs₅ square pyramid]", "As1 and As2": "4 Pd at 2.51 Å and 4 La at 3.33 Å", "As3": "3 Pd (1 at 2.50 and 2 at 2.52 Å), 2 Ni at 2.52 Å and 4 La at 3.35 Å"}, "shortest_distances_of_other_pairs_Å": {"Pd–Pd": 3.94}, "lowest_mixture_of_other_formulas": [{"formula": "LaPd2As2", "space_group": "P4/nmm", "share_of_atoms": 0.5, "formation_energy_eV_per_atom": -1.013, "structure_is_by_analogy": true}, {"formula": "LaNiPdAs2", "space_group": "P4/nmm", "share_of_atoms": 0.5, "formation_energy_eV_per_atom": -1.007, "structure_is_by_analogy": true}], "energy_above_that_mixture_meV_per_atom": 56}, "structure": {"cell": {"a": 4.418, "c": 9.817}, "sites": [["La", "2g", 0, 0.5, 0.2456], ["Ni", "1a", 0, 0, 0], ["Pd", "1b", 0.5, 0.5, 0], ["Pd", "2g", 0, 0.5, 0.622], ["As", "1c", 0.5, 0.5, 0.5], ["As", "1d", 0, 0, 0.5], ["As", "2g", 0, 0.5, 0.8766]], "relaxed_in": "r²SCAN", "before_relaxation": {"source": "a calculated one from the Alexandria database", "space_group": "P-4m2", "cell": {"a": 4.434, "c": 9.917}, "sites": [["La", "2g", 0, 0.5, 0.2452], ["Ni", "1a", 0, 0, 0], ["Pd", "1b", 0.5, 0.5, 0], ["Pd", "2g", 0, 0.5, 0.6234], ["As", "1c", 0.5, 0.5, 0.5], ["As", "1d", 0, 0, 0.5], ["As", "2g", 0, 0.5, 0.8762]]}}, "notes_on_the_results": {"notes": ["Through its 8 As, La shares faces with 4 La and 5 Pd, edges with 4 La, 2 Ni and 2 Pd, and corners with 4 La, 4 Ni and 8 Pd. Through its 4 As, Ni shares edges with 4 La and 4 Pd, and corners with 8 La, 4 Ni (Ni–As–Ni 123°) and 4 Pd. Through its 4 As, Pd1 shares edges with 4 La and 4 Ni, and corners with 8 La and 8 Pd (Pd–As–Pd 119 to 123°). Through its 5 As, Pd2 shares faces with 5 La, edges with 4 Pd, and corners with 4 La, 2 Ni and 6 Pd (Pd–As–Pd 119 to 123°).", "The formation energy is relative to double hcp La, ferromagnetic fcc Ni, fcc Pd (ferromagnetic in r²SCAN, unlike the real metal; the moments lower that metal by about 10 meV per Pd atom) and black As (not its usual form).", "No lower state came from starting with parallel or opposed spins."]}, "run_times": {"relaxation_and_ground_state": ["The learned potential PET-OMat, first guess at the structure, which DFT may not use (10 atoms): 8 s on 4 vCPUs (AMD EPYC).", "r²SCAN single point, 9 runs (10 atoms): from 14 s (196 k-points, light settings) to 33 s (486 k-points) on 4 vCPUs (AMD EPYC), summing to 3.2 min.", "r²SCAN single point, 3 runs (20 atoms, spin-polarised, light settings): from 19 s (98 k-points) to 37 s (128 k-points) on 16 vCPUs (AMD EPYC), summing to 76 s.", "r²SCAN relaxation (10 atoms, 196 k-points, 5 steps): 34 s on 4 vCPUs (AMD EPYC).", "r²SCAN relaxation (10 atoms, 486 k-points, 4 steps): 17 s on 16 vCPUs (AMD EPYC).", "r²SCAN single point with band energies (10 atoms, 256 k-points, bands at 126 k-points): 16 s on 16 vCPUs (AMD EPYC).", "Together these used 45 vCPU-minutes."]}}